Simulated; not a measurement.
{"material": "Ru(0001) on NaTaO₃(001) (orthorhombic perovskite structure)", "family": "metal films on oxides and halides", "design": {"metal": "Ru(0001)", "substrate": "NaTaO3(001)"}, "interface": "Ru(0001) on NaTaO₃(001) (orthorhombic perovskite structure)", "metal_structure": "hcp", "model": "A clean film on a clean face, at 0 K. It is strained to a common cell with at least six of its atoms to a layer, and never to a smaller one or a multiple of that, even where the two lattices match, so it usually meets the face at many different sites. The work of adhesion is the work to part them, or twice the metal's surface energy if that is less. The contact angle follows from it by the Young–Dupré equation.", "method": "r²SCAN+rVV10 with PAW at 450 eV, in the DFT code. The learned potential PET-MAD searched for the face's reconstruction and the film's placing, and DFT relaxed the lowest that it found, with the ceramic's lower half held and the film's outer layers rigid. There is no dipole correction. Each material's crystal and surface energy, and an insulator's band edges, were calculated once beforehand, and aren't among this design's timed runs.", "check_against_measurements": {"summary": "The work of adhesion was compared with published wetting, mostly read at second hand (Harding 1970, Ogino 1973, Li 1992, Gladkikh 2015, and others). Nearly all is of liquid drops, whose works were divided by 0.78, the median ratio of the liquids' measured tensions to the calculated surface energies. On 46 pairs, changes were 0.73 J/m² off, against 0.84 for predicting none, but changes of substrate alone were no better than predicting none, and Fe, Co and Ni on silica came out about 1 J/m² too low. So the least change is supported only for a change of metal. A single contact angle, fitted to all pairs, does better, at 0.60. Pairs that reacted in the laboratory were left out, though some are allowed here, such as Ti on MgO. The angle was not scored, and the height and the barrier are unchecked. Three pairs that were found later, on Y₂O₃ and BaTiO₃, were missed by 0.4 to 0.6 J/m², and leave those figures nearly as they are. Only 16 of the listed crystals were compared, so the rest are unchecked, as are films of Sb, Bi and compounds.", "properties": {"work of adhesion": {"bar": "missed, with an error in a change of 0.73 J/m² where at most 0.45 was allowed, and 73% of signs right where 80% were needed", "least_change_taken_as_resolved": "0.8 J/m²"}}, "failed": {"a work of adhesion's change between two substrates": "an error in a change of 0.68 J/m², against a bar of 0.45 and 0.60 for predicting no change"}}, "warnings": ["A barrier below about 1 eV may be no barrier at all, since r²SCAN's Fermi level stops near its own conduction edge, which lies up to 0.8 eV below HSE06's.", "There is no Hubbard U, and no spin unless the metal is a magnet, so electrons that pass to the oxide's cations are poorly described."], "work_of_adhesion_J_per_m2": 1.29, "work_to_part_J_per_m2": 1.29, "work_to_part_before_sides_relax_J_per_m2": 2.35, "work_to_part_by_PET_MAD_J_per_m2": 0.71, "given_back_as_sides_relax_J_per_m2": {"film": 0.06, "ceramic": 1.0}, "contact_angle_degrees": 127, "metal_surface_energy_J_per_m2": 3.24, "ceramic_surface_energy_mean_of_both_faces_J_per_m2": 1.4, "first_layer_above_highest_ceramic_atom_angstrom": 1.55, "first_layer_to_nearest_ceramic_atom": {"Ru–O": {"least_angstrom": 2.04, "mean_angstrom": 2.49, "film_atoms": 14, "film_atoms_near_the_least": 9, "near_means_within_angstrom": 0.35}, "Ru–Na": {"least_angstrom": 2.96, "mean_angstrom": 3.41, "film_atoms": 14, "film_atoms_near_the_least": 6, "near_means_within_angstrom": 0.35}, "Ru–Ta": {"least_angstrom": 2.82, "mean_angstrom": 3.33, "film_atoms": 14, "film_atoms_near_the_least": 7, "near_means_within_angstrom": 0.35}}, "in_the_top_angstrom_of_a_cell_of_the_bare_face": "4 O and 2 Na", "area_angstrom2": 85.2, "film_principal_strains": [0.0366, -0.0667], "angle_as_laid_between_film_shortest_in_plane_bond_and_face_shortest_repeat_degrees": 25.1, "k_mesh": [3, 3, 1], "electron_barrier_with_HSE06_edges_eV": 0.48, "ceramic_HSE06_gap_on_its_mesh_eV": 4.28, "barrier_range_over_the_middle_atoms_eV": 0.78, "barrier_definition": "The bulk's HSE06 conduction edge, lined up on the electrostatic potential at the slab's middle atoms, less the slab's r²SCAN+rVV10 Fermi level. The range is the span of those atoms' line-ups. That span is between single sites of a thin, relaxed slab, and isn't the mean's error. In 173 test designs the innermost atoms alone moved the mean by at most about 0.25 eV.", "bulk_HSE06_and_r2SCAN_edges_seconds_on_16_CPUs": 293, "crystals": ["NaTaO₃ is indexed in Pnma, with a = 5.504 Å, b = 7.742 Å, c = 5.435 Å, as DFT relaxed it. It started from the Crystallography Open Database's entry 2310716, which PET-MAD relaxed first."], "structure_relaxed_by_PET_MAD": {"cell_angstrom": [[5.504, 7.742, 0.0], [-5.504, 7.742, 0.0], [0.0, 0.0, 29.33]], "elements": ["O", "O", "O", "O", "O", "O", "Na", "Na", "Ta", "Ta", "Ta", "Ta", "Na", "Na", "O", "O", "O", "O", "O", "O", "O", "O", "O", "O", "O", "O", "Na", "Na", "Ta", "Ta", "Ta", "Ta", "Na", "Na", "O", "O", "O", "O", "O", "O", "O", "O", "O", "O", "O", "O", "Na", "Na", "Ta", "Ta", "Ta", "Ta", "Na", "Na", "O", "O", "O", "O", "O", "O", "O", "O", "O", "O", "O", "O", "Na", "Na", "Ta", "Ta", "Ta", "Ta", "Na", "Na", "O", "O", "O", "O", "O", "O", "Ru", "Ru", "Ru", "Ru", "Ru", "Ru", "Ru", "Ru", "Ru", "Ru", "Ru", "Ru", "Ru", "Ru", "Ru", "Ru", "Ru", "Ru", "Ru", "Ru", "Ru", "Ru", "Ru", "Ru", "Ru", "Ru", "Ru", "Ru", "Ru", "Ru", "Ru", "Ru", "Ru", "Ru", "Ru", "Ru", "Ru", "Ru", "Ru", "Ru", "Ru", "Ru", "Ru", "Ru", "Ru", "Ru", "Ru", "Ru", "Ru", "Ru", "Ru", "Ru", "Ru", "Ru", "Ru", "Ru"], "positions_angstrom": [[1.671, 3.806, 5.5], [1.671, 11.549, 5.5], [-3.833, 7.81, 5.5], [1.671, 7.81, 5.5], [-0.208, 5.808, 6.092], [-0.208, 13.551, 6.092], [-2.622, 9.679, 6.284], [2.882, 9.679, 6.284], [-5.284, 7.708, 6.546], [0.219, 7.708, 6.546], [0.219, 3.908, 6.546], [0.219, 11.651, 6.546], [2.884, 5.808, 6.002], [-2.62, 5.808, 6.002], [-0.23, 9.679, 6.453], [-0.23, 1.937, 6.453], [-1.692, 11.791, 7.518], [-1.692, 4.049, 7.518], [3.812, 7.566, 7.518], [-1.692, 7.566, 7.518], [1.047, 4.083, 8.182], [1.047, 11.825, 8.182], [1.047, 7.533, 8.182], [-4.457, 7.533, 8.182], [-2.891, 9.679, 8.829], [2.613, 9.679, 8.829], [-0.009, 13.55, 9.321], [-0.009, 5.808, 9.321], [-2.607, 7.759, 9.145], [2.897, 7.759, 9.145], [-2.607, 11.598, 9.145], [-2.607, 3.856, 9.145], [0.255, 1.936, 9.333], [0.255, 9.679, 9.333], [2.808, 5.807, 9.508], [-2.695, 5.807, 9.508], [-1.162, 11.324, 10.346], [-1.162, 3.581, 10.346], [-1.162, 8.032, 10.346], [4.342, 8.032, 10.346], [1.6, 3.61, 10.824], [1.574, 11.4, 10.831], [-3.886, 7.991, 10.844], [1.581, 7.97, 10.839], [0.018, 5.798, 11.642], [-0.0, 13.569, 11.642], [-2.561, 9.691, 11.941], [2.956, 9.689, 11.817], [-5.352, 7.759, 11.996], [0.033, 7.753, 11.94], [0.123, 3.854, 11.969], [0.057, 11.623, 11.956], [2.734, 5.835, 11.83], [-2.772, 5.808, 11.865], [-0.098, 9.69, 12.307], [-0.145, 1.922, 12.325], [-1.706, 11.865, 13.022], [-1.632, 4.113, 13.067], [3.918, 7.452, 13.189], [-1.649, 7.517, 13.067], [1.122, 4.062, 13.591], [1.142, 11.898, 13.588], [1.099, 7.488, 13.593], [-4.328, 7.527, 13.612], [-2.914, 9.681, 14.41], [2.557, 9.669, 14.295], [-0.021, 13.594, 14.676], [-0.063, 5.759, 14.642], [-2.573, 7.792, 14.791], [2.723, 7.744, 14.597], [-2.635, 11.605, 14.719], [-2.685, 3.877, 14.61], [0.18, 1.88, 14.655], [0.194, 9.73, 14.567], [2.639, 5.798, 15.117], [-2.571, 5.811, 15.09], [-0.886, 11.495, 15.387], [-1.06, 3.595, 15.662], [-0.832, 7.997, 15.539], [4.26, 7.964, 15.901], [-1.126, 11.442, 17.398], [-0.652, 14.316, 17.473], [-2.724, 15.92, 17.365], [-4.598, 17.626, 17.501], [1.649, 15.431, 17.405], [-0.35, 16.95, 17.551], [-2.277, 18.711, 17.335], [1.194, 12.534, 17.496], [1.991, 18.082, 17.407], [0.074, 19.779, 17.361], [-1.981, 21.414, 17.437], [2.435, 20.946, 17.28], [0.425, 22.575, 17.422], [4.027, 16.476, 17.405], [0.353, 11.28, 19.549], [0.81, 14.082, 19.567], [-1.211, 15.674, 19.606], [-3.113, 17.418, 19.53], [3.159, 15.211, 19.506], [1.168, 16.816, 19.574], [-0.754, 18.54, 19.556], [-2.772, 20.102, 19.518], [3.504, 17.921, 19.513], [1.596, 19.649, 19.44], [-0.42, 21.219, 19.481], [-1.579, 12.978, 19.47], [-3.575, 14.595, 19.472], [0.014, 24.058, 19.547], [-1.098, 11.488, 21.702], [-0.705, 14.253, 21.702], [-2.671, 15.912, 21.702], [-4.636, 17.571, 21.702], [1.654, 15.359, 21.702], [-0.312, 17.018, 21.702], [-2.278, 18.677, 21.702], [1.26, 12.594, 21.702], [2.047, 18.124, 21.702], [0.081, 19.784, 21.702], [-1.885, 21.443, 21.702], [2.44, 20.89, 21.702], [0.474, 22.549, 21.702], [4.012, 16.465, 21.702], [0.343, 11.304, 23.83], [0.736, 14.069, 23.83], [-1.23, 15.728, 23.83], [-3.195, 17.387, 23.83], [3.095, 15.175, 23.83], [1.129, 16.834, 23.83], [-0.836, 18.493, 23.83], [-2.802, 20.152, 23.83], [3.488, 17.94, 23.83], [1.522, 19.599, 23.83], [-0.443, 21.258, 23.83], [-1.623, 12.963, 23.83], [-3.588, 14.622, 23.83], [-0.05, 24.023, 23.83]]}, "structure_relaxed_by_DFT": {"cell_angstrom": [[5.504, 7.742, 0.0], [-5.504, 7.742, 0.0], [0.0, 0.0, 29.33]], "elements": ["O", "O", "O", "O", "O", "O", "Na", "Na", "Ta", "Ta", "Ta", "Ta", "Na", "Na", "O", "O", "O", "O", "O", "O", "O", "O", "O", "O", "O", "O", "Na", "Na", "Ta", "Ta", "Ta", "Ta", "Na", "Na", "O", "O", "O", "O", "O", "O", "O", "O", "O", "O", "O", "O", "Na", "Na", "Ta", "Ta", "Ta", "Ta", "Na", "Na", "O", "O", "O", "O", "O", "O", "O", "O", "O", "O", "O", "O", "Na", "Na", "Ta", "Ta", "Ta", "Ta", "Na", "Na", "O", "O", "O", "O", "O", "O", "Ru", "Ru", "Ru", "Ru", "Ru", "Ru", "Ru", "Ru", "Ru", "Ru", "Ru", "Ru", "Ru", "Ru", "Ru", "Ru", "Ru", "Ru", "Ru", "Ru", "Ru", "Ru", "Ru", "Ru", "Ru", "Ru", "Ru", "Ru", "Ru", "Ru", "Ru", "Ru", "Ru", "Ru", "Ru", "Ru", "Ru", "Ru", "Ru", "Ru", "Ru", "Ru", "Ru", "Ru", "Ru", "Ru", "Ru", "Ru", "Ru", "Ru", "Ru", "Ru", "Ru", "Ru", "Ru", "Ru"], "positions_angstrom": [[1.671, 3.806, 5.5], [1.671, 11.549, 5.5], [-3.833, 7.81, 5.5], [1.671, 7.81, 5.5], [-0.208, 5.808, 6.092], [-0.208, 13.551, 6.092], [-2.622, 9.679, 6.284], [2.882, 9.679, 6.284], [-5.284, 7.708, 6.546], [0.219, 7.708, 6.546], [0.219, 3.908, 6.546], [0.219, 11.651, 6.546], [2.884, 5.808, 6.002], [-2.62, 5.808, 6.002], [-0.23, 9.679, 6.453], [-0.23, 1.937, 6.453], [-1.692, 11.791, 7.518], [-1.692, 4.049, 7.518], [3.812, 7.566, 7.518], [-1.692, 7.566, 7.518], [1.047, 4.083, 8.182], [1.047, 11.825, 8.182], [1.047, 7.533, 8.182], [-4.457, 7.533, 8.182], [-2.891, 9.679, 8.829], [2.613, 9.679, 8.829], [-0.009, 13.55, 9.321], [-0.009, 5.808, 9.321], [-2.607, 7.759, 9.145], [2.897, 7.759, 9.145], [-2.607, 11.598, 9.145], [-2.607, 3.856, 9.145], [0.255, 1.936, 9.333], [0.255, 9.679, 9.333], [2.808, 5.807, 9.508], [-2.695, 5.807, 9.508], [-1.162, 11.324, 10.346], [-1.162, 3.581, 10.346], [-1.162, 8.032, 10.346], [4.342, 8.032, 10.346], [1.612, 3.592, 10.799], [1.581, 11.396, 10.8], [-3.88, 7.995, 10.815], [1.59, 7.964, 10.81], [0.059, 5.784, 11.605], [0.021, 13.567, 11.6], [-2.535, 9.683, 11.941], [2.957, 9.69, 11.809], [-5.342, 7.746, 11.986], [0.037, 7.737, 11.95], [0.142, 3.852, 11.962], [0.062, 11.623, 11.963], [2.736, 5.826, 11.852], [-2.782, 5.812, 11.885], [-0.062, 9.683, 12.286], [-0.117, 1.915, 12.303], [-1.663, 11.86, 13.0], [-1.618, 4.102, 13.015], [3.947, 7.439, 13.155], [-1.6, 7.478, 13.042], [1.138, 4.066, 13.571], [1.16, 11.924, 13.555], [1.121, 7.467, 13.571], [-4.299, 7.486, 13.572], [-2.858, 9.658, 14.298], [2.569, 9.664, 14.258], [-0.063, 13.574, 14.619], [-0.069, 5.768, 14.607], [-2.592, 7.788, 14.79], [2.754, 7.747, 14.572], [-2.623, 11.581, 14.723], [-2.651, 3.877, 14.569], [0.222, 1.899, 14.609], [0.193, 9.705, 14.538], [2.683, 5.787, 15.075], [-2.5, 5.793, 15.049], [-0.875, 11.474, 15.371], [-1.063, 3.574, 15.637], [-0.841, 7.988, 15.553], [4.284, 8.017, 15.846], [-1.107, 11.485, 17.395], [-0.639, 14.366, 17.436], [-2.687, 15.946, 17.351], [-4.586, 17.66, 17.452], [1.686, 15.444, 17.357], [-0.314, 16.997, 17.491], [-2.255, 18.753, 17.377], [1.22, 12.584, 17.449], [2.029, 18.14, 17.36], [0.09, 19.786, 17.342], [-1.946, 21.434, 17.398], [2.455, 20.98, 17.286], [0.439, 22.622, 17.379], [4.039, 16.526, 17.401], [0.392, 11.331, 19.498], [0.815, 14.111, 19.508], [-1.177, 15.743, 19.566], [-3.12, 17.424, 19.469], [3.159, 15.231, 19.472], [1.204, 16.867, 19.506], [-0.748, 18.56, 19.512], [-2.754, 20.169, 19.471], [3.526, 17.973, 19.482], [1.602, 19.659, 19.413], [-0.384, 21.272, 19.44], [-1.565, 13.021, 19.442], [-3.541, 14.657, 19.42], [0.024, 24.079, 19.498], [-1.075, 11.527, 21.628], [-0.682, 14.292, 21.628], [-2.647, 15.951, 21.628], [-4.613, 17.61, 21.628], [1.677, 15.398, 21.628], [-0.288, 17.057, 21.628], [-2.254, 18.716, 21.628], [1.284, 12.633, 21.628], [2.07, 18.163, 21.628], [0.105, 19.822, 21.628], [-1.861, 21.481, 21.628], [2.463, 20.928, 21.628], [0.498, 22.587, 21.628], [4.036, 16.504, 21.628], [0.367, 11.342, 23.756], [0.76, 14.108, 23.756], [-1.206, 15.767, 23.756], [-3.172, 17.426, 23.756], [3.118, 15.214, 23.756], [1.153, 16.873, 23.756], [-0.813, 18.532, 23.756], [-2.778, 20.191, 23.756], [3.512, 17.979, 23.756], [1.546, 19.638, 23.756], [-0.42, 21.297, 23.756], [-1.599, 13.002, 23.756], [-3.565, 14.661, 23.756], [-0.026, 24.062, 23.756]]}, "run_times": ["search of a film's placings with PET-MAD (136 atoms): 221 s on 16 vCPUs (AMD EPYC).", "r²SCAN+rVV10 relaxation of a slab, 5 runs (56 to 136 atoms): 56 to 514 s each on 16 vCPUs (AMD EPYC, Intel Xeon).", "r²SCAN+rVV10 levels of a slab (136 atoms): 81 s on 16 vCPUs (AMD EPYC)."]}